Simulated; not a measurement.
{"series": "Al(C2H5)3* + CuI* → Al(C2H5)3I* + Cu*, on the clean faces of conductors", "what_changes": "the face", "about": "These values are gathered from the members' own records, and the series may have further members that aren't given here. A pair of members is compared in the methods that have both. The methods disagree on it if two put it in opposite orders, each by more than any stated margin, and it's otherwise too close to tell if one is within that margin. Signs are counted likewise. A percentage is null where the mean size is within the margin. Agreement between methods doesn't show that they're right.", "quantities": [{"quantity": "the reaction's energy, in eV", "methods_and_checks": ["Plane-wave PAW DFT. rev-vdW-DF2 made the structures and vibrations, from starts that learned potentials proposed, and r²SCAN+rVV10, optB88-vdW and RPBE are single points on those structures. optB88-vdW is close kin to rev-vdW-DF2, so their agreement shows little, and RPBE has no dispersion, so it binds large fragments too weakly. A star marks what is adsorbed. Each fragment is alone in its cell on a clean face, where a film that grows is crowded and rough. Energies are electronic, with no zero-point energy unless they say so. Against 9 binding energies of H, O and small molecules on Ru, Rh and Ir, derived from measurements, the mean absolute error was 0.33 eV (29% of the mean size) in rev-vdW-DF2, 0.49 (43%) in r²SCAN+rVV10, 0.33 (29%) in optB88-vdW and 0.29 (25%) in RPBE. In rev-vdW-DF2, all of them were too strong. RPBE's error is mostly that of NH₃ and two alkanes, which it binds too weakly or not at all. In rev-vdW-DF2, 7 differences between them of over 0.2 eV (0.61 on average) were 25% off, and 100% had the right sign. So rev-vdW-DF2 missed our pass mark (0.2 eV and 25%, with differences under 50% off and 85% right in sign). Trends between faces are barely tested. No measured case had a halogen, a precursor or a large ligand, or was on Mo or a compound. In all 26 whole reactions that were checked against tabulated enthalpies (of metal halides, carbonyls and RuO₄), all four methods put the way from the gaseous precursor to the film too far uphill, by a mean 1.6 to 1.9 eV a molecule (47% to 57% of the mean size). Their spread doesn't show this error, and how it's shared among the steps is unknown."], "members": [{"member": "η₂-CuAl(001)", "rev-vdW-DF2": 0.65, "r²SCAN+rVV10": 0.9, "optB88-vdW": 0.52, "RPBE": 0.49}, {"member": "θ-CuAl₂(001)", "note": "Cu* moves distant atoms of the slab by up to 0.63 Å, so its energy may include a change of the face itself.", "rev-vdW-DF2": 0.36, "r²SCAN+rVV10": 0.32, "optB88-vdW": 0.26, "RPBE": 0.27}, {"member": "θ-CuAl₂(101)", "rev-vdW-DF2": 0.31, "r²SCAN+rVV10": 0.49, "optB88-vdW": 0.23, "RPBE": 0.06}]}, {"quantity": "the barrier, as the rise from the reactants to the highest of them, the top and the products, in eV"}]}